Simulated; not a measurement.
{"formula": "BaV2MoO8", "space_group": "C2/m", "property": "band gap", "method": {"name": "HSE06, without phonons or spin–orbit coupling", "program": "dft", "known_error": "In our one test on a magnet of a 4d or 5d metal HSE06's gap was about 2 eV wider than the measured one, and in 44 magnetic insulators of 3d metals it missed by 0.7 eV on average."}, "notes": ["Whether the gap is direct is judged in the zone of the magnetic cell, which is twice as large as the crystal's primitive cell and folds its bands.", "An atomic sphere holds only a third to three quarters of a 4d or 5d ion's spin.", "The remaining notes are on the crystal's structure and ground state.", "The gap in r²SCAN+U may be too narrow, but a U on Mo or W can also open a gap in a crystal that is really a metal.", "r²SCAN+U can choose the wrong magnetic order, or give one to a crystal that really has none.", "With a U, an order of the d orbitals can distort a crystal far more than it really does."], "caution": "Some of these results are doubtful; see the notes after them.", "structure": {"cell": {"a": 9.639, "b": 5.523, "c": 7.252, "beta": 90.75}, "sites": [["Ba", "2a", 0, 0, 0], ["V", "4i", 0.3329, 0, 0.7469], ["Mo", "2c", 0, 0, 0.5], ["O", "4i", 0.1606, 0, 0.6728], ["O", "4i", 0.3357, 0, 0.9737], ["O", "8j", 0.0833, 0.2417, 0.3258]], "relaxed_in": "r²SCAN+U (U = 1 eV on V and 2.7 eV on Mo)", "starting_structure": "a calculated one from the Alexandria database"}, "values": {"band_gap_eV": 1.45, "gap_type": "indirect, but nearly direct", "least_direct_gap_eV": 1.48, "sizes_of_the_largest_moments_within_atomic_spheres_μB": {"Mo": 0.99}}, "ground_state": {"method": "r²SCAN+U", "program": "dft", "energy_above_hull_meV_per_atom": 25, "band_gap_eV": 1.26, "magnetic_order": "antiferromagnetic"}, "notes_on_the_results": {"notes": ["HSE06 can hold up moments and open a false gap in a compound of a 4d or 5d metal that is really a metal, as many ruthenates and molybdates are.", "The remaining notes are on the crystal's structure and ground state.", "The crystal's relaxation began in space group P-3m1 with 12 atoms in the primitive cell, and didn't keep that symmetry."]}, "run_times": {"this_property": ["HSE06 single point with band energies, 2 runs (24 atoms, 30 k-points, bands at 5 k-points, spin-polarised): 73 to 92 s each on 16 vCPUs (AMD EPYC).", "PBEsol+U single point, 2 runs (24 atoms, 9 k-points, spin-polarised): 12 to 13 s each on 4 vCPUs (AMD EPYC).", "PBEsol+U search for the lowest filling of the orbitals (24 atoms, 9 k-points, spin-polarised, light settings): 63 s on 4 vCPUs (AMD EPYC).", "Together these used 50 vCPU-minutes."]}}